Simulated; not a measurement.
{"formula": "Zn8Se7S", "space_group": "F-43m", "property": "point defect", "of": {"defect": "Se vacancy", "site": ["Se", "4a", 0, 0, 0]}, "method": {"name": "DD-RSH-CAM supercell at one k-point, with the atoms relaxed from where r²SCAN left them after a search in PBEsol, and corrected for its size, with r²SCAN's changes of energy in a larger supercell of 128 atoms", "program": "VASP 6.6.1, with our DFT code for the band gap and the permittivities, and pydefect 0.10.1 for the correction", "known_error": "Seven anion vacancies' levels were 0.2 eV from measured ones on average; those tests had no larger supercell and no relaxation in the hybrid."}, "notes": ["An element's sites are numbered in the order in which the structure lists them.", "The remaining notes are on the crystal's structure and ground state.", "The gap in r²SCAN is typically 20 to 30% too narrow, by our tests."], "caution": "Some of these results are doubtful; see the notes after them.", "structure": {"cell": {"a": 11.264}, "sites": [["Zn", "16e", 0.1252, 0.1252, 0.1252], ["Zn", "16e", 0.6216, 0.6216, 0.6216], ["Se", "4a", 0, 0, 0], ["Se", "24g", 0.5006, 0.25, 0.25], ["S", "4b", 0.5, 0.5, 0.5]], "relaxed_in": "r²SCAN", "starting_structure": "an ordered model of a disordered alloy, made by putting other elements into a structure from the Materials Project or the Crystallography Open Database and relaxing it with the learned potential PET-OMat"}, "values": {"stable_charges": null, "transition_levels": null}, "ground_state": {"method": "r²SCAN", "program": "our DFT code", "energy_above_hull_meV_per_atom": 5, "magnetic_order": "none"}, "notes_on_the_results": {"notes": ["Charges from +2 to 0 were calculated, in a supercell of 64 atoms whose images lie 11.3 Å apart. There, at one mean-value k-point, away from Γ, VASP relaxed 14 defect structures with PBEsol, and then, with r²SCAN, the best at each charge that the defect held. A relaxation stops, often at its first step in the second functional, once it is predicted to gain under 4 meV more in the first or 8 meV in the second, and that gain is counted. One that runs out of steps may have up to 50 meV left. The size correction (after Kumagai and Oba) uses a static permittivity of 9.4. Each of two sites of Se had its own search through the charges. The numbers here are for the site Se1, on which the defect costs least in r²SCAN, to within 0.1 eV, in mid-gap.", "VASP then relaxed the perfect cell and two of the defect's structures in DD-RSH-CAM, on the same lattice. The perfect cell's atoms moved by up to 0.02 Å, which gained 0.04 eV, and the defect's structures were given the same moves beforehand. The valence-band top is the perfect cell's highest level, moved by r²SCAN's step from its k-point to the true top. The gap of 3.05 eV is DD-RSH-CAM's by our DFT code on r²SCAN's structure, less the 0.05 eV by which relaxing narrowed it at the cell's k-point. DD-RSH-CAM's share of exact exchange falls from 100% at short range to 16% at long range, which is the inverse of the crystal's electronic permittivity, and is half way between at 0.4 Å.", "With r²SCAN, VASP also relaxed the states that are stable or nearly so in a larger supercell, of 128 atoms whose images lie 15.9 Å apart, and corrected them likewise. That changed their energies by 0.00 eV at +2 and +0.04 eV at 0. DD-RSH-CAM wasn't run in that cell, and its energies at those charges are given the same changes.", "Its levels in DD-RSH-CAM aren't settled, since the perfect crystal itself gains 0.26 eV in that hybrid, on r²SCAN's lattice, by the distortion that the defect sets off.", "Counting from the valence-band top, the study from r²SCAN's energies, in HSE06's gap of 2.5 eV, has (+2/0) at 1.39 eV. That puts (+2/0) 1.08 eV below HSE06's conduction-band bottom.", "These further numbers aren't settled. By DD-RSH-CAM's own states, at +2 and 0, (+2/0) lies 1.47 eV below the conduction-band bottom."]}, "run_times": {"this_property": ["Our DFT code, r²SCAN DFPT permittivity and Born charges with their ground state (16 atoms, 4×4×4 k-mesh, further k-points of its own for the field's response): 32 s on 16 vCPUs (AMD EPYC).", "Our DFT code, RPA@r²SCAN dielectric matrix at one q-point with its ground state (16 atoms, 1 k-point, 1,490 empty bands, 150 eV screening cutoff): 21 s on 16 vCPUs (AMD EPYC).", "Our DFT code, DD-RSH-CAM single point (16 atoms, 3×3×3 k-mesh): 41 s on 16 vCPUs (AMD EPYC).", "Our DFT code, DD-RSH-CAM's screened stand-in single point with band energies (16 atoms, 3×3×3 k-mesh, bands at 1 k-point): 57 s on 16 vCPUs (AMD EPYC).", "Our DFT code, r²SCAN single point (16 atoms, 3×3×3 k-mesh): 11 s on 4 vCPUs (AMD EPYC).", "Our DFT code, HSE06 single point with band energies (16 atoms, 3×3×3 k-mesh, bands at 1 k-point): 40 s on 16 vCPUs (AMD EPYC).", "Our DFT code, r²SCAN single point with band energies (16 atoms, 4×4×4 k-mesh, bands at 4 k-points): 17 s on 4 vCPUs (AMD EPYC).", "Our DFT code, r²SCAN DFPT Γ-point phonons, permittivity and Born charges with their ground state (16 atoms, 4×4×4 k-mesh, further k-points of its own for the field's response): 63 s on 16 vCPUs (AMD EPYC).", "pydefect, finite-size charge corrections, 13 runs: 2 to 3 s each on 4 vCPUs (AMD EPYC), summing to 32 s.", "Its runs, timed or not, include those on the perfect crystal, and the semilocal search for the defect's structures."]}}